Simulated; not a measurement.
{"formula": "LiNiPO4", "space_group": "Pnma", "property": "the optical frequencies, with the atoms that move in each", "method": {"name": "lattice dynamics at Γ, starting from the crystal as relaxed in optB88-vdW", "program": "VASP 6.6.1", "run_in": "optB88-vdW", "as_run": ["VASP calculated the vibrations at Γ from displacements in optB88-vdW, for the relaxed crystal, in its magnetic order."], "in_general": "The harmonic frequencies at the zone centre of the primitive cell are calculated in the ground state's own method and magnetic order, for a metal or an insulator. They leave out the longitudinal shift, anharmonicity and the rest of the zone, so they can't show that a crystal is stable. Against 15 or more crystals' measurements, r²SCAN's and HSE06's highest frequency was typically 2 or 3% off, more if soft. Our DFT code gives the force constants, or VASP the forces on displaced atoms, from which our own scripts take them. The scripts impose the crystal's symmetry and the acoustic sum rule, and find the modes."}, "notes": ["VASP calculated the vibrations at Γ from displacements in optB88-vdW, for the relaxed crystal, in its magnetic order."], "structure": {"cell": {"a": 10.045, "b": 5.872, "c": 4.696}, "sites": [["Li", "4a", 0, 0, 0], ["Ni", "4c", 0.2256, 0.25, 0.4858], ["P", "4c", 0.4064, 0.25, 0.9195], ["O", "4c", 0.05, 0.25, 0.7048], ["O", "4c", 0.4034, 0.25, 0.246], ["O", "8d", 0.1659, 0.5406, 0.2763]], "relaxed_in": "optB88-vdW", "starting_structure": "a measured one from the Crystallography Open Database"}, "values": {"lowest_optical_vibration_at_Γ_in_cm⁻¹": 109, "highest_vibration_at_Γ_without_the_longitudinal_shift_in_cm⁻¹": 1071}, "notes_on_the_results": {"notes": ["Optical vibrations at Γ in cm⁻¹, each with the element that has the largest share of its kinetic energy: 109 (54% Ni), 117 (60% Ni), 123 (44% O), 155 (54% O), 163 (70% Ni), 168 (63% Ni), 178 (45% O), 179 (84% O), 182 (43% O), 189 (82% Ni), 189 (62% Li), 191 (72% Ni), 192 (85% O), 194 (91% Ni), 210 (54% Li), 214 (43% O), 223 (36% Li), 232 (45% O), 241 (76% O), 242 (57% O), 247 (63% O), 249 (63% O), 250 (68% Li), 252 (86% Li), 252 (31% Ni), 256 (56% O), 260 (55% Li), 277 (41% O), 289 (52% O), 293 (63% Li), 294 (53% Ni), 294 (41% Ni), 296 (91% O), 309 (94% O), 311 (91% O), 314 (81% O), 316 (54% O), 337 (86% O), 343 (91% O), 349 (59% Li), 360 (56% Li), 399 (97% O), 418 (96% O), 428 (96% O), 432 (78% O), 441 (95% O), 443 (77% Li), 446 (98% O), 447 (65% Li), 474 (96% O), 487 (59% Li), 491 (86% O), 500 (74% Li), 508 (62% O), 511 (59% O), 534 (60% O), 538 (79% O), 540 (75% O), 550 (82% O), 551 (82% O), 554 (78% O), 598 (77% O), 601 (64% O), 611 (79% O), 612 (66% O), 874 (97% O), 876 (98% O), 879 (97% O), 881 (97% O), 886 (60% O), 893 (58% O), 897 (58% O), 905 (57% O), 950 (60% O), 956 (59% O), 961 (61% O), 1021 (57% O), 1024 (58% O), 1038 (58% O), 1045 (55% O), 1071 (56% O). In a polar crystal these are the transverse frequencies.", "Each element's frequency in cm⁻¹, if one of its atoms moved in every primitive cell, all in step, with the other atoms held, as a root mean square over sites and directions: Li 358, Ni 222, P 694 and O 564. The root mean square of all the frequencies at Γ, with the three acoustic ones as zero, is 525 cm⁻¹."]}, "run_times": {"this_calculation": ["VASP, optB88-vdW forces in one displaced cell for Γ phonons, 28 runs (28 atoms, 60 k-points, spin-polarised): 7.7 to 19 min each on 16 vCPUs, summing to 6.1 h."]}}